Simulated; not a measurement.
{"formula": "Fr2EuBr4", "space_group": "I4/mmm", "property": "Mössbauer parameters", "of": {"nucleus": "151Eu"}, "method": {"name": "r²SCAN+rVV10", "program": "dft", "known_error": "In our tests its isomer shifts missed 26 measured ones by 1.3 mm/s on average, of a range of 14."}, "notes": ["The parameters are for atoms at rest. Velocities are for the γ ray of 21.54 keV. The coupling is eQVzz, for the ground level's tabulated quadrupole moment Q of +903 mb (Stone, IAEA, INDC(NDS)-0833, 2021).", "The isomer shift is against EuF₃, from the density at the nucleus by a straight line that is fitted to the measured shifts of 26 sites. It spreads the shifts of Eu(II) about half as widely again as they are measured. For Eu(III) it has held only in oxides and a fluoride. Beside Cl and Br, r²SCAN left that ion partly divalent, and its shift 4 mm/s too low. We haven't compared this nucleus's calculated couplings with measured ones.", "Spin–orbit coupling is left out, which can move the gradients at and beside Eu. In our tests it moved some heavy elements' by next to nothing, and Bi's in Bi₂Se₃ by over half.", "The gradients are those of the magnetic state, whose order, uneven filling of the orbitals or slight distortion can give a site a gradient or an asymmetry that the structure's symmetry forbids.", "The remaining notes are on the crystal's structure and ground state.", "Nearly all the compounds of Fr from which the hull is built are copies of like elements' compounds, so a missing competing phase is likelier than usual.", "r²SCAN can make the volume of a compound of divalent Eu 5% too small.", "r²SCAN puts europium's filled 4f states too high, so the real gap may be much wider than r²SCAN's.", "With spin–orbit coupling a gap in r²SCAN+rVV10 is usually too narrow, so it needn't be nearer the real one than the gap without.", "r²SCAN+rVV10 can choose the wrong magnetic order, or give one to a crystal that really has none."], "caution": "The crystal's structure or ground state is in some doubt; see the notes after the results.", "values": {"sites": {"Eu": {"isomer_shift_mm_per_s": -13.0, "quadrupole_coupling_mm_per_s": -2.25, "Vzz_1e21_V_per_m2": -1.79, "asymmetry": 0, "Vzz_axis": "along c (towards a neighbouring Br)"}}}, "structure": {"cell": {"a": 5.827, "c": 18.314}, "sites": [["Fr", "4e", 0, 0, 0.3594], ["Eu", "2a", 0, 0, 0], ["Br", "4c", 0, 0.5, 0], ["Br", "4e", 0, 0, 0.1628]], "relaxed_in": "r²SCAN+rVV10", "starting_structure": "a guess, made by putting other elements into another crystal's structure, with its cell estimated from like compounds, by learned potentials and a fit to DFT's volumes"}, "ground_state": {"method": "r²SCAN+rVV10", "program": "dft", "energy_above_hull_meV_per_atom": 28, "magnetic_order": "ferromagnetic", "kind_of_order_is_decided_in_this_method": false}, "notes_on_the_results": {"notes": ["No hyperfine field is given, since in our tests at Eu and Gd its contact part was 3 to 8 times the whole measured field.", "The remaining notes are on the crystal's structure and ground state.", "The magnetic order is undecided, since the lowest states are too close to rank with confidence."]}, "run_times": {"this_property": ["r²SCAN+rVV10 single point with electric field gradients (7 atoms, 128 k-points, spin-polarised): 47 s on 4 vCPUs (Intel Xeon)."]}}